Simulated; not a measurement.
{"formula": "LiScMo2O8", "space_group": "P-3m1", "property": "effective masses", "method": {"name": "r²SCAN without spin–orbit coupling or phonons, as the bare bands' conductivity masses, averaged over each edge's carriers at 300 K", "program": "The DFT code and BoltzTraP2 26.3.1", "known_error": "We have no test on bands as narrow as its holes', whose masses depend strongly on the functional, and whose real carriers often hop as small polarons, while in our tests the electrons' masses of 12 semiconductors were 8% off HSE06's."}, "notes": ["A carrier's mass is the harmonic mean over directions.", "The distance to the next band is the least at one k-point, among the states within 0.1 eV of the edge.", "Values are capped at 50 mₑ. A heavier mass is only rough, and the interpolation's noise can make it far too light.", "Coordinates of k are in the reciprocal axes of the conventional cell.", "The remaining notes are on the crystal's structure and ground state.", "In a wide-gap oxide of Ti, V, Nb, Ta, Mo or W, the gap in r²SCAN is typically 0 to 15% below the measured edge of absorption, by our tests."], "structure": {"cell": {"a": 5.78, "c": 5.823}, "sites": [["Li", "1a", 0, 0, 0], ["Sc", "1b", 0, 0, 0.5], ["Mo", "2d", "1/3", "2/3", 0.1862], ["O", "2d", "1/3", "2/3", 0.8941], ["O", "6i", 0.1619, 0.8381, 0.2743]], "relaxed_in": "r²SCAN", "starting_structure": "a calculated one from the Open Quantum Materials Database"}, "values": {"electron_mass_mₑ": 1.8, "electron_masses_by_direction_mₑ": {"in the ab plane": 1.2, "along c": "over 50"}, "electron_density_of_states_mass_mₑ": 6.6, "effective_density_of_conduction_states_at_300_K_per_cm3": 4.2e+20, "conduction_bottom_at": "A", "distance_to_the_next_conduction_band_eV": 0.0, "hole_mass_mₑ": 3.3, "hole_masses_by_direction_mₑ": {"in the ab plane": 2.5, "along c": 9.4}, "hole_density_of_states_mass_mₑ": 12, "effective_density_of_valence_states_at_300_K_per_cm3": 1.1e+21, "valence_top_at": "near k = (0.45, 0, 0.12)", "distance_to_the_next_valence_band_eV": 0.02}, "ground_state": {"method": "r²SCAN", "program": "dft", "energy_above_hull_meV_per_atom": 50, "magnetic_order": "none"}, "notes_on_the_results": {"notes": ["The conduction band comes within 0.02 eV of its bottom at Γ too.", "Electrons, whose edge lies at A: 1.20 mₑ in the ab plane and 100 along c, with a harmonic mean of 1.78. Their band comes within 0.02 eV of that edge at Γ, where the gap counts as direct. Their density-of-states mass, with all bands and valleys, is 6.56 mₑ. Two bands meet at the edge, to within 5 meV.", "The valence band comes within 0.02 eV of its top at Γ too."]}, "run_times": {"this_property": ["r²SCAN single point with band energies, 2 runs (12 atoms, 4×4×4 k-mesh): 7 s (bands at 2 k-points) and 13 s (bands at 42 k-points) on 4 vCPUs (Intel Xeon).", "r²SCAN single point with band energies, 4 runs (12 atoms, 4×4×4 k-mesh): from 7 s (bands at 261 k-points) to 16 s (bands at 320 k-points) on 16 vCPUs (Intel Xeon), summing to 42 s.", "BoltzTraP2, band interpolation and Boltzmann transport (12 atoms, 9 bands, 521 irreducible k-points): 8 s on 4 vCPUs (AMD EPYC).", "Together these used 13 vCPU-minutes."]}}